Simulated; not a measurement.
{"film": "amorphous InGaZnO₄ of low density (4.75 g/cm³)", "defect": "one H in an oxygen vacancy", "method": "Plane-wave PAW DFT in VASP 6.6.1, with the potentials In_d, Ga_d_GW, Zn, O and H, at 450 eV, in a periodic amorphous cell of about 72 metal atoms, made self-consistent at the one k-point (¼, ¼, ¼). Each run begins with a rough one in PBEsol, which in a charged cell gives a BRMIX warning, as it starts from neutral atoms. Every run is a single point at a structure that r²SCAN relaxed in our DFT code, in a cell that a learned potential had quenched. A defect's structure is a minimum from a search about one site. It needn't be the lowest there, nor its charge the stable one. The cell has one defect for about 100 O, and a uniform background cancels any charge. Its O are matched to the perfect film's by the least movement, which also names any vacant site, and a distance from the defect is from the nearest of that site and its H. r²SCAN and LAK are meta-GGAs, and HSE06 is a screened hybrid. A hyperfine coupling, as ESR or ENDOR sees it, is between the cell's one unpaired electron and a nucleus, with the atoms at rest, scalar relativity and no spin–orbit coupling. It has an isotropic (Fermi contact) part and a dipolar one, and its principal values include both. The core's polarisation is included for O, and left out for the metals. The nuclear g-factors are 5.586 for ¹H, −0.758 for ¹⁷O, 1.231 for ¹¹⁵In, 1.344 for ⁶⁹Ga and 0.350 for ⁶⁷Zn, from PySCF's table. An atom's spin is that within its own sphere, so the atoms' spins add up to less than one, and H's small sphere holds only about 37% of a neutral H atom's. The spread is the share of the atoms over which the spin lies, by the participation ratio of their spins' sizes. The pattern's standard deviation is that in field of all the ESR lines together, resolved splittings included, from the couplings of all the cell's In, Ga and H, taken as those isotopes, over all directions, at a g of 2 and in a much greater field. It isn't one line's width, and where one nucleus gives most of it, ESR may see separate lines. In, Ga and Zn count as bonded to O within 2.65, 2.35 and 2.5 Å, and to H within 2.45, 2.2 and 2.25, and H to O within 1.3.", "film's_making": "The film is modelled by 8 cubic, periodic and stoichiometric cells of 168 atoms, with no surface and no hydrogen of their own. A learned potential cooled each from a melt, at 10 K/ps from 1,900 to 700 K, in a swollen box that it then released, which left it less dense, with wider voids. r²SCAN relaxed the cells to zero pressure, though a cube keeps a shear stress of about 1 GPa, and aged them: it put a vacancy (neutral, and +2) or a proton at each O, or a hydride beside each metal atom, relaxed, undid that and relaxed again, and kept any form that was over 0.04 eV lower with no O–O or metal–metal bond. A wider search can still find lower ones. A sputtered or ALD film isn't made so, and its structure may differ.", "known_errors": "Such a form is almost never the stable one, and many sites have none. Of about 2,100, 99% lay over the mean of the two neighbouring charges in HSE06, and a neutral H atom by 1.7 to 3.2 eV. In eight small radicals in r²SCAN, each element's largest principal values were on average within 3% of those of PySCF with all electrons. In another, whose spin lies in a p orbital of O, r²SCAN's isotropic part there was 50% too large, and HSE06's 4%. At a Zn with spin in its d shell, the core's term that is left out can exceed the isotropic coupling. In six defects' cells in r²SCAN, four k-points moved the largest isotropic coupling by at most 3%, though in three the gap closed, so a larger cell, which wasn't tried, might not hold the electron so. LAK's and HSE06's values are at r²SCAN's structure, and would differ at their own. No second code has repeated a film.", "lab_check": "Against the largest principal values at ten nuclei, of interstitial Zn in ZnSe, H in CaF₂, muonium in MgO and the radicals ZnH, GaO and InO, HSE06's median miss was 5%, with eight within 30%, which passes our bars of 15% and three quarters. r²SCAN's was 5%, and LAK's 6%. But the only Ga and In among them, in GaO and InO, were 46 and 68% too small in HSE06, 30 and 44% in r²SCAN, and 10 and 12% in LAK. We found no measured coupling of a vacancy, or in a film.", "series": "Hyperfine couplings: single H atoms in oxygen vacancies in amorphous InGaZnO₄ of low density (4.75 g/cm³)", "cell": {"name": "cell 2, site 110", "atoms_with_no_defect": "In24 Ga24 Zn24 O96", "side_Å": 13.91, "film's_density_g/cm³": 4.75}, "charge": "0", "hydrogen_is": "H on metal", "metals_about_the_vacant_site_in_the_perfect_film": "In2Ga", "atoms_within_4_Å_of_the_defect_or_described_below,_by_their_numbers_in_this_cell,_xyz_in_Å": "the vacant site: 1.29 1.38 0.32; H 167: 0.00 0.00 0.00; Ga 40: 1.43 1.53 2.11; In 14: -0.16 1.34 -1.27; In 3: -0.36 -1.98 -0.17; O 161: 1.88 0.97 -1.87; In 15: 3.61 1.51 -0.12; O 86: -0.71 2.84 0.12; O 130: 3.09 2.36 1.81; O 72: 1.97 -0.16 2.50; O 123: -2.19 -1.39 -0.99; O 110: 1.02 -2.05 -1.80; O 108: 3.45 -0.61 -0.38; O 155: -1.29 0.51 -2.77; Ga 43: 2.35 -0.83 -1.88; O 101: 1.28 -2.68 1.01; O 125: -1.58 -2.45 1.59; O 102: 0.28 2.09 3.43; Zn 53: 0.16 4.36 -0.66; Zn 70: 2.76 -1.50 1.32; O 148: 3.67 3.12 -1.45; O 89: 0.35 3.18 -2.47; Ga 30: -2.98 -0.20 -2.16; O 143: -2.62 1.57 2.05; Zn 48: -3.22 -1.91 0.50; In 11: 2.44 2.63 -3.11; In 1: 1.78 -0.99 4.38; Ga 41: 3.97 3.81 2.53", "about_this_form": ["In r²SCAN this form's highest filled level lies over the conduction edge or within 0.3 eV of it, so in a larger cell the band may take its electrons."], "electrons": "one more than O²⁻, OH⁻, H⁻ and H₂ need", "energy_over_the_mean_of_the_two_neighbouring_charges'_forms_in_HSE06_in_dft,_which_is_positive_if_this_form_is_never_the_stable_one_eV": 0.6, "spin's_spread": {"r²SCAN": 0.045, "LAK": 0.045, "HSE06": 0.039}, "atom_with_the_most_spin_in_its_sphere": {"r²SCAN": "Ga 40", "LAK": "Ga 40", "HSE06": "Ga 40"}, "nuclei,_which_are_any_H_and_the_atoms_with_the_most_spin_or_contact_density": [{"nucleus": "¹H of atom 167", "neighbours_(and_how_many_O_each_metal_has)": "In at 1.86 Å (4 O), In at 2.02 Å (5 O); nearest O at 2.77 and 2.82 Å", "spin_in_s,_p_and_d": {"r²SCAN": "0.013 0.000 0.000", "LAK": "0.013 0.000 0.000", "HSE06": "0.012 0.001 0.000"}, "isotropic_coupling_MHz": {"r²SCAN": 53.8, "LAK": 53.1, "HSE06": 45.4}, "principal_values_MHz": {"r²SCAN": [51.0, 51.2, 59.2], "LAK": [50.3, 50.5, 58.7], "HSE06": [42.2, 42.3, 51.7]}}, {"nucleus": "⁶⁹Ga of atom 40", "neighbours": "O at 1.82, 1.83 and 1.88 Å; nearest metal In at 3.12 Å", "from_the_defect_Å": 1.8, "in_the_perfect_film": "O at 1.82, 1.82, 1.83 and 1.88 Å; nearest metal In at 2.92 Å", "moved_from_there_Å": 0.11, "spin_in_s,_p_and_d": {"r²SCAN": "0.111 0.081 0.004", "LAK": "0.115 0.082 0.003", "HSE06": "0.116 0.083 0.007"}, "isotropic_coupling_MHz": {"r²SCAN": 2199, "LAK": 2286, "HSE06": 2278}, "principal_values_MHz": {"r²SCAN": [2147, 2149, 2302], "LAK": [2227, 2230, 2400], "HSE06": [2223, 2225, 2386]}}, {"nucleus": "¹⁷O of atom 130", "neighbours_(and_how_many_O_each_metal_has)": "Ga at 1.84 Å (4 O), Ga at 1.88 Å (3 O), In at 2.16 Å (5 O)", "from_the_defect_Å": 2.53, "in_the_perfect_film": "Ga at 1.81 Å (4 O), Ga at 1.88 Å (4 O), In at 2.22 Å (5 O)", "moved_from_there_Å": 0.27, "spin_in_s,_p_and_d": {"r²SCAN": "0.019 0.044 0.000", "LAK": "0.018 0.050 0.000", "HSE06": "0.021 0.043 0.000"}, "isotropic_coupling_MHz": {"r²SCAN": -181, "LAK": -176, "HSE06": -199}, "principal_values_MHz": {"r²SCAN": [-171, -173, -200], "LAK": [-167, -168, -195], "HSE06": [-188, -190, -220]}}, {"nucleus": "¹¹⁵In of atom 15", "neighbours": "O at 2.09, 2.09, 2.14, 2.16 and 2.52 Å; nearest metal Ga at 3.12 Å", "from_the_defect_Å": 2.36, "in_the_perfect_film": "O at 2.09, 2.11, 2.14, 2.16 and 2.22 Å; nearest metal Ga at 2.92 Å", "moved_from_there_Å": 0.22, "spin_in_s,_p_and_d": {"r²SCAN": "0.027 0.008 0.002", "LAK": "0.024 0.007 0.002", "HSE06": "0.031 0.010 0.002"}, "isotropic_coupling_MHz": {"r²SCAN": 842, "LAK": 690, "HSE06": 898}, "principal_values_MHz": {"r²SCAN": [830, 832, 865], "LAK": [677, 679, 713], "HSE06": [883, 885, 926]}}, {"nucleus": "¹⁷O of atom 72", "neighbours_(and_how_many_O_each_metal_has)": "Ga at 1.82 Å (3 O), Zn at 1.96 Å (4 O), In at 2.06 Å (4 O)", "from_the_defect_Å": 2.75, "in_the_perfect_film": "Ga at 1.82 Å (4 O), Zn at 1.94 Å (4 O), In at 2.04 Å (4 O)", "moved_from_there_Å": 0.12, "spin_in_s,_p_and_d": {"r²SCAN": "0.007 0.026 0.000", "LAK": "0.007 0.029 0.000", "HSE06": "0.008 0.026 0.000"}, "isotropic_coupling_MHz": {"r²SCAN": -66.6, "LAK": -65.4, "HSE06": -71.1}, "principal_values_MHz": {"r²SCAN": [-60.3, -61.0, -78.6], "LAK": [-59.2, -59.7, -77.3], "HSE06": [-64.8, -65.0, -83.5]}}, {"nucleus": "⁶⁹Ga of atom 41", "neighbours": "O at 1.84, 1.84, 1.84 and 1.88 Å; nearest metal In at 2.94 Å", "from_the_defect_Å": 4.23, "in_the_perfect_film": "O at 1.81, 1.84, 1.84 and 1.88 Å; nearest metal In at 2.94 Å", "moved_from_there_Å": 0.12, "spin_in_s,_p_and_d": {"r²SCAN": "0.012 0.009 0.001", "LAK": "0.011 0.008 0.001", "HSE06": "0.012 0.010 0.001"}, "isotropic_coupling_MHz": {"r²SCAN": 242, "LAK": 220, "HSE06": 234}, "principal_values_MHz": {"r²SCAN": [236, 237, 254], "LAK": [214, 215, 232], "HSE06": [227, 228, 247]}}, {"nucleus": "¹¹⁵In of atom 1", "neighbours": "O at 2.02, 2.06, 2.06 and 2.11 Å; nearest metal Zn at 3.26 Å", "from_the_defect_Å": 4.72, "in_the_perfect_film": "O at 2.01, 2.04, 2.05 and 2.10 Å; nearest metal Zn at 3.26 Å", "moved_from_there_Å": 0.12, "spin_in_s,_p_and_d": {"r²SCAN": "0.008 0.003 0.001", "LAK": "0.007 0.003 0.001", "HSE06": "0.008 0.003 0.001"}, "isotropic_coupling_MHz": {"r²SCAN": 245, "LAK": 203, "HSE06": 214}, "principal_values_MHz": {"r²SCAN": [241, 241, 253], "LAK": [199, 199, 211], "HSE06": [210, 210, 223]}}], "ESR_pattern's_standard_deviation_mT": {"whole": {"r²SCAN": 127.7, "LAK": 118.8, "HSE06": 132.7}, "without_the_nucleus_that_adds_most": {"r²SCAN": 92.6, "LAK": 75.9, "HSE06": 95.4}}, "run_times": ["r²SCAN single point with spin, and hyperfine couplings, in VASP (168 atoms): 3,596 s on 16 vCPUs (AMD EPYC).", "LAK single point with spin, and hyperfine couplings, in VASP (168 atoms): 2,787 s on 16 vCPUs (Intel Xeon).", "HSE06 single point with spin, and hyperfine couplings, in VASP (168 atoms): 4,179 s on 32 vCPUs (AMD EPYC)."]}